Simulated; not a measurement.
{"material": "amorphous Si₉₁La₉ oxide", "family": "silicate glasses and oxynitrides", "design": {"base": "Si", "second": "La", "second_percent": 9, "third": null, "third_percent": 0, "fourth": null, "fourth_percent": 0, "nitrogen": 0}, "nominal_atomic_percent": {"La": 3.05, "O": 66.16, "Si": 30.8}, "method": "One cell of this glass, which learned potentials quenched from the melt and DFT then relaxed. One cell's values scatter about the glass's. Springs kept the hot anions from pairing. So fast a quench leaves more disorder than a real glass has, and the composition may really crystallise or unmix. VASP then calculated the cells in r²SCAN+rVV10 at one k-point, without spin. A cell counts as relaxed if no force is over 0.15 eV/Å. A learned potential proposes how the ions follow a strain or a field, and directions in which it slides are pinned. That can leave one cell's modulus a fifth too high. The moduli are Voigt's averages, an upper bound. Neighbours are counted within 1.32 times the cation's usual distance to its three nearest anions, and their means are over the cations. The mean bond length averages each kind of bond's median. The formation energy is from the elements' crystals and molecules, whose runs had their own cutoff and k-meshes, with no correction. The electrons' responses are plain r²SCAN's. The spectrum is of independent electrons on a finer mesh, with the empty bands raised by HSE06's shift. Tauc's line is fitted where α is 30,000 to 200,000 per cm, and no gap is given where it ends well below the cells' lowest transitions. The index is at 633 nm, from ε∞ in a finite field, with that spectrum's dispersion.", "check_against_measurements": {"summary": "Against measurements on dense films and bulk glasses of oxides and oxynitrides, this method's mean error, and its root-mean-square error in a change, were: density 1% low and 5% (45 cases); Young's modulus 18% low and 21% (29 cases); index 1% high and 3% (34 cases); dielectric constant κ 3% low and 37% (76 cases); Tauc gap 13% low and 23% (31 cases, and 1 with no value). Over amorphous materials of all sorts, they were 1% high and 2% for 50 bond lengths, and 1% high and 13% for 53 coordination numbers. No formation energy or thermal conductivity was compared.", "properties": {"density": {"bar": "met", "least_change_taken_as_resolved": "12%"}, "Young's modulus": {"bar": "missed, with an error in a change of 21% (23% among films), against a bar of 11% and 64% for predicting no change", "least_change_taken_as_resolved": "26%"}, "refractive index": {"bar": "missed, with an error in a change of 4.1% among films, against a bar of 3.5% and 19% for predicting no change", "least_change_taken_as_resolved": "7%"}, "dielectric constant κ": {"bar": "missed, with an error in a change of 37% (45% among films), against a bar of 15% and 90% for predicting no change", "least_change_taken_as_resolved": "57%"}, "Tauc gap": {"bar": "missed, with an error in a change of 23%, against a bar of 9% and 39% for predicting no change", "least_change_taken_as_resolved": "26%"}, "mean bond length": {"bar": "missed, with an error in a change of 2.7% among films, against a bar of 2% and 22% for predicting no change", "least_change_taken_as_resolved": "4%"}, "mean coordination number": {"bar": "missed, with an error in a change of 13% (15% among films), against a bar of 10% and 69% for predicting no change", "least_change_taken_as_resolved": "17%"}}}, "atoms_in_the_cell": {"La": 4, "O": 66, "Si": 30}, "density_g_per_cm3": 2.861, "youngs_modulus_gpa": 68.898, "mean_coordination": 4.235, "mean_bond_length_angstrom": 1.774, "formation_energy_ev_per_atom": -3.041, "static_dielectric_constant": 6.027, "refractive_index": 1.56, "tauc_gap_ev": 6.466, "bulk_modulus_gpa": 44.383, "shear_modulus_gpa": 27.753, "electronic_dielectric_constant": 2.404, "hse06_gap_between_levels_at_gamma_ev": 5.994, "failures": [], "structure_from_the_learned_potential": {"cubic_cell_side_angstrom": 11.283, "positions_angstrom": {"La": [[1.715, 4.208, 4.899], [2.949, 1.121, 2.841], [5.017, 1.702, 11.129], [10.781, 10.464, 3.742]], "O": [[1.14, 6.214, 9.133], [5.106, 1.746, 2.443], [3.585, 10.507, 7.52], [8.59, 10.284, 0.484], [8.993, 7.704, 0.522], [10.962, 2.074, 9.307], [8.697, 6.705, 3.945], [1.782, 9.875, 0.078], [7.152, 1.001, 1.233], [7.622, 5.754, 10.941], [0.006, 8.329, 10.179], [7.349, 7.604, 6.884], [10.667, 9.261, 1.874], [0.815, 2.655, 7.091], [10.547, 5.406, 2.55], [6.225, 9.722, 5.891], [7.63, 0.966, 6.385], [3.784, 10.896, 1.364], [0.742, 6.484, 0.604], [5.739, 0.575, 7.972], [2.876, 2.39, 0.645], [4.399, 11.191, 10.009], [4.833, 7.484, 6.412], [3.676, 2.925, 4.474], [8.755, 9.829, 7.276], [1.358, 0.1, 6.451], [9.555, 0.604, 2.393], [5.45, 4.957, 0.752], [6.564, 10.982, 3.494], [1.794, 3.474, 9.628], [0.966, 7.754, 6.89], [10.055, 6.051, 10.112], [4.046, 8.582, 11.044], [9.2, 1.493, 11.128], [0.742, 1.904, 4.615], [2.139, 1.115, 8.709], [6.256, 4.246, 4.181], [7.524, 2.124, 3.59], [6.394, 7.722, 4.343], [5.629, 2.91, 6.332], [9.007, 4.187, 4.285], [2.923, 7.591, 4.604], [10.175, 0.715, 6.285], [1.76, 5.157, 2.931], [4.307, 9.775, 4.086], [1.282, 9.952, 8.698], [7.687, 4.29, 1.98], [4.19, 5.202, 5.185], [6.836, 6.764, 2.011], [5.123, 0.661, 5.381], [8.935, 0.66, 8.673], [3.029, 8.5, 2.101], [10.859, 10.937, 10.314], [2.647, 6.009, 6.838], [5.35, 9.072, 8.809], [4.919, 6.445, 9.81], [4.942, 3.65, 9.874], [10.575, 8.633, 5.03], [9.82, 7.349, 7.257], [8.287, 7.891, 9.277], [3.073, 5.006, 11.16], [1.853, 10.156, 3.734], [3.051, 7.88, 8.657], [10.893, 5.967, 5.198], [8.203, 8.911, 2.695], [0.805, 3.952, 0.811]], "Si": [[4.386, 7.971, 9.594], [7.537, 7.545, 3.218], [8.848, 0.182, 7.142], [7.64, 3.725, 3.508], [5.56, 10.552, 4.678], [0.213, 6.738, 10.375], [6.223, 8.108, 5.9], [0.403, 1.367, 6.088], [6.932, 5.442, 1.099], [8.703, 6.866, 10.475], [6.037, 1.33, 6.562], [2.95, 8.972, 3.646], [4.82, 10.631, 8.594], [3.678, 6.652, 5.706], [8.57, 8.246, 7.718], [9.815, 5.579, 3.976], [4.62, 5.026, 10.616], [10.882, 7.483, 6.046], [2.158, 3.661, 11.224], [0.69, 9.781, 10.199], [8.727, 0.521, 1.056], [3.202, 9.503, 0.8], [4.973, 3.731, 5.031], [0.685, 5.301, 1.734], [2.106, 11.02, 7.842], [9.186, 9.052, 1.359], [9.991, 0.933, 9.862], [1.914, 6.998, 7.957], [1.126, 2.369, 8.713], [6.556, 1.139, 2.743]]}}, "structure_relaxed_by_dft": {"cubic_cell_side_angstrom": 11.251, "positions_angstrom": {"La": [[1.707, 4.2, 4.902], [2.92, 1.125, 2.852], [4.977, 1.672, 11.1], [10.745, 10.431, 3.726]], "O": [[1.149, 6.203, 9.121], [5.08, 1.768, 2.447], [3.597, 10.456, 7.475], [8.553, 10.263, 0.462], [8.96, 7.673, 0.523], [10.95, 2.074, 9.268], [8.661, 6.693, 3.944], [1.808, 9.827, 0.061], [7.117, 1.0, 1.227], [7.598, 5.71, 10.912], [11.242, 8.319, 10.141], [7.337, 7.565, 6.851], [10.639, 9.247, 1.846], [0.815, 2.653, 7.043], [10.507, 5.41, 2.54], [6.215, 9.704, 5.889], [7.61, 0.956, 6.369], [3.789, 10.871, 1.375], [0.748, 6.504, 0.62], [5.722, 0.587, 7.972], [2.829, 2.387, 0.64], [4.339, 11.126, 9.976], [4.806, 7.481, 6.402], [3.653, 2.916, 4.493], [8.733, 9.79, 7.259], [1.377, 0.102, 6.402], [9.526, 0.613, 2.379], [5.429, 4.905, 0.757], [6.514, 10.941, 3.473], [1.804, 3.491, 9.574], [0.982, 7.753, 6.88], [10.035, 6.021, 10.095], [4.09, 8.55, 11.032], [9.179, 1.516, 11.097], [0.74, 1.891, 4.568], [2.157, 1.124, 8.649], [6.24, 4.238, 4.166], [7.497, 2.102, 3.599], [6.357, 7.712, 4.325], [5.618, 2.921, 6.331], [8.989, 4.176, 4.29], [2.881, 7.569, 4.595], [10.158, 0.698, 6.266], [1.748, 5.104, 2.91], [4.276, 9.738, 4.109], [1.277, 9.938, 8.66], [7.682, 4.253, 1.975], [4.183, 5.2, 5.168], [6.809, 6.726, 2.004], [5.103, 0.671, 5.377], [8.918, 0.648, 8.657], [3.036, 8.464, 2.094], [10.853, 10.93, 10.32], [2.643, 5.987, 6.833], [5.378, 9.039, 8.787], [4.924, 6.409, 9.785], [4.887, 3.615, 9.847], [10.537, 8.612, 5.025], [9.808, 7.313, 7.251], [8.256, 7.852, 9.255], [3.052, 5.013, 11.143], [1.839, 10.135, 3.704], [3.061, 7.869, 8.653], [10.877, 5.961, 5.184], [8.171, 8.893, 2.676], [0.755, 3.97, 0.757]], "Si": [[4.409, 7.942, 9.577], [7.501, 7.527, 3.204], [8.827, 0.172, 7.126], [7.629, 3.702, 3.509], [5.529, 10.525, 4.679], [0.215, 6.731, 10.356], [6.202, 8.09, 5.886], [0.409, 1.359, 6.049], [6.909, 5.397, 1.1], [8.676, 6.826, 10.45], [6.023, 1.339, 6.556], [2.932, 8.942, 3.634], [4.815, 10.587, 8.569], [3.658, 6.642, 5.691], [8.549, 8.207, 7.699], [9.785, 5.573, 3.971], [4.596, 4.999, 10.592], [10.867, 7.464, 6.038], [2.132, 3.669, 11.179], [0.697, 9.761, 10.168], [8.694, 0.532, 1.042], [3.222, 9.47, 0.798], [4.96, 3.732, 5.024], [0.672, 5.293, 1.72], [2.121, 10.986, 7.798], [9.153, 9.031, 1.34], [9.978, 0.943, 9.838], [1.923, 6.988, 7.95], [1.142, 2.375, 8.666], [6.52, 1.138, 2.739]]}}, "run_times": ["melt and quench on the learned potential PET-MAD-S 1.6 (with VASP's single points, to correct its pressure), 5 runs (98 to 103 atoms): 4,999 to 7,957 s each on 4 vCPUs (AMD EPYC, Intel Xeon).", "r²SCAN+rVV10 relaxation in VASP, 6 runs (98 to 103 atoms): 268 to 1,241 s each on 16 vCPUs (AMD EPYC, Intel Xeon).", "r²SCAN response to a field in VASP, 4 runs (98 to 103 atoms): 1,172 to 2,334 s each on 16 vCPUs (AMD EPYC, Intel Xeon).", "r²SCAN+rVV10 force constants in VASP, 4 runs (98 to 103 atoms): 522 to 762 s each on 16 vCPUs (AMD EPYC, Intel Xeon).", "r²SCAN+rVV10 elastic constants in VASP, 6 runs (98 to 103 atoms): 852 to 1,592 s each on 16 vCPUs (AMD EPYC, Intel Xeon).", "HSE06 levels in VASP, 4 runs (98 to 103 atoms): 157 to 249 s each on 16 vCPUs (AMD EPYC, Intel Xeon).", "r²SCAN optical spectrum in VASP, 4 runs (98 to 103 atoms): 382 to 855 s each on 16 vCPUs (AMD EPYC, Intel Xeon).", "melt and quench on the learned potential PET-MAD-S 1.6 (98 atoms): 2,945 s on 4 vCPUs (Intel Xeon)."]}